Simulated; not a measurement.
{"film": "amorphous Ga₂O₃", "defect": "one H in an oxygen vacancy", "method": "Plane-wave PAW DFT in VASP 6.6.1, with the potentials In_d, Ga_d_GW, Zn, O and H, at 450 eV, in a periodic amorphous cell of about 72 metal atoms, made self-consistent at the one k-point (¼, ¼, ¼). Each run begins with a rough one in PBEsol, which in a charged cell gives a BRMIX warning, as it starts from neutral atoms. Every run is a single point at a structure that r²SCAN relaxed in our DFT code, in a cell that a learned potential had quenched. A defect's structure is a minimum from a search about one site. It needn't be the lowest there, nor its charge the stable one. The cell has one defect for about 100 O, and a uniform background cancels any charge. Its O are matched to the perfect film's by the least movement, which also names any vacant site, and a distance from the defect is from the nearest of that site and its H. r²SCAN and LAK are meta-GGAs, and HSE06 is a screened hybrid. A shift is a core electron's binding energy, as XPS sees it, less its element's mean in the perfect cell. An initial-state shift has no hole, and is that of the depth of r²SCAN's 1s level, for the metals too. A shift with the hole comes from the cost in total energy of taking an electron from one atom's O 1s, In 3d, Ga 2p or Zn 2p shell and out of the cell, while the valence electrons relax, without spin, and the atoms and the other core electrons are held. That cost less the 1s level's depth is set against its mean over eight O, or two atoms of that metal, drawn at random from the perfect cell, and the difference is added to the initial-state shift. A defect's cell is aligned with the perfect one on the levels of the half of the atoms that lie furthest from the defect. The atoms described are any hydroxyl's O, the nearest metal to any H on metal and, where electrons are trapped, the nearby metal or pair of metals whose spheres gain most s electrons in r²SCAN. Beside an H, those must also match the metals that hold the electrons in our DFT code. If that leaves no O or no metal, the most changed one is added, which is that within 4 Å whose 1s level the defect moves most, up or down. In, Ga and Zn count as bonded to O within 2.65, 2.35 and 2.5 Å, and to H within 2.45, 2.2 and 2.25, and H to O within 1.3.", "film's_making": "The film is modelled by 8 cubic, periodic and stoichiometric cells of 180 atoms, with no surface and no hydrogen of their own. A learned potential cooled each from a melt, at 10 K/ps from 1,900 to 700 K, at no pressure. r²SCAN relaxed the cells to zero pressure, though a cube keeps a shear stress of about 1 GPa, and aged them: it put a vacancy (neutral, and +2) or a proton at each O, or a hydride beside each metal atom, relaxed, undid that and relaxed again, and kept any form that was over 0.04 eV lower with no O–O or metal–metal bond. A wider search can still find lower ones. A sputtered or ALD film isn't made so, and its structure may differ.", "known_errors": "An initial-state shift can have the wrong sign beside a defect: in our first 450 or so defects, r²SCAN's hole added 0.4 to 1.0 eV at a hydroxyl, and took 0.3 to 1.0 eV from a metal with trapped electrons, 0.2 ± 0.1 from a hydride's metal and 0.1 ± 0.2 from an O beside a vacancy. Beside a charged defect that was alone, with no free carriers, the shifts would be roughly 0.2 eV higher for each positive charge and lower for each negative one, which can be 100% of them, and that isn't added. The few drawn atoms leave the zero of the shifts with a hole unsure by about 0.04 eV, or 8% of a shift of 0.5 eV. In five defects' cells, a cutoff of 600 eV or four k-points moved r²SCAN's shifts by at most 0.01 eV, or 2% of their mean size. Between gases, such shifts were within about 5% of those of PySCF with all electrons, though each metal had only two or three gases. No larger cell was tried, and no second code has repeated a film.", "lab_check": "Against hydroxyls' measured O 1s shifts in eight crystalline hydroxides and oxyhydroxides, r²SCAN's were 14% (0.16 eV) off on average, mostly too small, which passes our bar of 25%. LAK's and HSE06's were 12% off. In amorphous InGaZnO₄, ZnGa₂O₄ and ZnAl₂O₄, seven separations of O 1s from a metal's line, less the same in that metal's own oxide, were 92% (0.23 eV) off in r²SCAN, which misses that bar, though the sources themselves scatter by 0.1 to 0.3 eV. The shifts of metal–metal bonds in GaSe and InSe had the right sign and were 33% too small, but are too few for a test. No shift at a vacancy or a hydride was checked.", "series": "XPS shifts: single H atoms in oxygen vacancies in amorphous Ga₂O₃", "cell": {"name": "cell 8, site 83", "atoms_with_no_defect": "Ga72 O108", "side_Å": 12.96, "film's_density_g/cm³": 5.26}, "charge": "+1", "hydrogen_is": "H on metal", "metals_about_the_vacant_site_in_the_perfect_film": "Ga3", "atoms_within_4_Å_of_the_defect_or_described_below,_by_their_numbers_in_this_cell,_xyz_in_Å": "the vacant site: -0.40 -0.32 0.23; H 179: 0.00 0.00 0.00; Ga 10: 0.41 0.54 1.64; Ga 55: 0.61 -0.07 -1.67; O 159: -0.67 -0.92 2.32; Ga 59: -1.53 -2.05 1.14; O 148: 1.79 -1.43 -1.16; O 162: 2.27 0.45 1.17; O 100: -0.82 1.95 1.62; O 81: -0.22 -2.99 0.22; O 173: -0.08 1.59 -2.18; O 142: -0.92 -0.77 -2.56; O 146: -3.07 -1.22 0.57; Ga 23: 1.62 -2.67 0.19; O 161: 2.38 1.51 -1.50; Ga 4: -2.54 2.47 0.93; Ga 67: -1.72 1.08 -2.98; O 93: -3.15 0.87 -1.78; Ga 19: -3.77 -0.67 -1.12; Ga 22: 3.40 1.45 0.12; O 83: 1.38 0.32 3.48; Ga 58: 1.20 3.00 -1.97; O 129: 2.62 -2.37 1.68; O 170: 1.83 -0.30 -3.49; Ga 71: -1.41 -0.96 4.01; Ga 61: 2.77 -0.76 2.75", "atoms": [{"line": "O 1s of atom 159", "is": "the most changed O within 4 Å", "neighbours_(and_how_many_O_each_metal_has)": "Ga at 1.85 Å (4 O), Ga at 1.85 Å (4 O), Ga at 1.94 Å (4 O)", "from_the_defect_Å": 2.19, "in_the_perfect_film": "Ga at 1.79 Å (4 O), Ga at 1.86 Å (5 O), Ga at 1.95 Å (5 O)", "moved_from_there_Å": 0.24, "initial-state_shift_in_r²SCAN_eV": 0.78, "of_which_the_change_from_the_perfect_film_eV": 0.65, "shift_with_the_hole_eV": {"r²SCAN": 0.78, "LAK": 0.78, "HSE06": 0.82}}, {"line": "Ga 2p of atom 10", "is": "the nearest metal to an H on metal", "neighbours": "O at 1.87, 1.92, 1.94 and 2.09 Å; H at 1.78 Å; nearest metal Ga at 2.91 Å", "from_the_defect_Å": 1.78, "in_the_perfect_film": "O at 1.87, 1.91, 1.95, 1.96 and 2.04 Å; nearest metal Ga at 2.87 Å", "moved_from_there_Å": 0.13, "initial-state_shift_in_r²SCAN_eV": 0.59, "of_which_the_change_from_the_perfect_film_eV": 0.48, "shift_with_the_hole_eV": {"r²SCAN": 0.34, "LAK": 0.37, "HSE06": 0.38}}], "other_atoms_within_4_Å": {"columns": "the atom (and its neighbours), its distance from the defect in Å, its initial-state shift in r²SCAN, and the change in that from the perfect film, in eV", "rows": ["Ga 55 (4 O and 1 H, was 4 O) 1.78 0.21 0.33", "Ga 59 (4 O, was 5 O) 2.27 0.55 0.47", "O 148 (Ga3) 2.57 0.28 -0.19", "O 162 (Ga3) 2.59 -0.12 0.11", "O 100 (Ga3) 2.66 0.25 0.08", "O 81 (Ga3) 2.67 0.56 0.29", "O 173 (Ga3) 2.70 -0.27 -0.13", "O 142 (Ga3) 2.83 -0.14 0.01", "O 146 (Ga3) 2.84 0.83 0.18", "Ga 23 (4 O) 3.10 0.03 0.01", "O 161 (Ga3) 3.19 0.51 0.24", "Ga 4 (4 O) 3.59 0.18 0.02", "Ga 67 (5 O) 3.61 -0.50 -0.16", "O 93 (Ga3) 3.61 -0.46 -0.09", "Ga 19 (4 O) 3.65 0.24 -0.06", "Ga 22 (4 O) 3.70 0.25 0.12", "O 83 (Ga3) 3.76 0.08 0.07", "Ga 58 (5 O) 3.79 -0.01 0.03", "O 129 (Ga3) 3.92 0.07 -0.01", "O 170 (Ga4, was Ga3) 3.95 0.45 0.15", "Ga 71 (4 O) 3.97 0.41 0.31", "Ga 61 (5 O) 3.98 -0.10 0.00"]}, "initial-state_shifts_in_r²SCAN_of_the_cell's_107_O": {"mean_change_from_the_perfect_film_of_the_13_within_4_Å_eV": 0.1, "greatest_eV": {"here": 0.83, "at_the_same_sites_in_the_perfect_film": 0.71}, "number_over_+0.8_eV": {"here": 1, "at_the_same_sites_in_the_perfect_film": 0}}, "rough_addition_to_the_shifts_beside_the_defect_if_it_were_alone,_with_no_background_or_free_carriers,_as_a_point_charge_in_the_film's_calculated_static_permittivity_eV": 0.23, "mean_seconds_for_one_hole_on_16_vCPUs,_with_the_last_two_starting_from_r²SCAN's_orbitals": {"the start in PBEsol": 267, "r²SCAN": 300, "LAK": 326, "HSE06": 2263}, "run_times": ["r²SCAN ground state, with core levels and field gradients, in VASP, 2 runs (180 atoms): 644 to 736 s each on 16 vCPUs (AMD EPYC).", "single points with a core hole in r²SCAN, then LAK, then HSE06, in VASP, 2 runs (180 atoms): 2,969 to 3,348 s each on 16 vCPUs (Intel Xeon).", "LAK ground state, with core levels and field gradients, in VASP (180 atoms): 418 s on 16 vCPUs (AMD EPYC).", "HSE06 ground state, with core levels and field gradients, in VASP (180 atoms): 2,923 s on 16 vCPUs (AMD EPYC)."]}